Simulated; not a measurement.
{"formula": "Ba2CuWO6", "space_group": "I4/mmm", "property": "lattice thermal conductivity", "of": {"temperature_K": 300}, "method": {"name": "the phonons' Boltzmann equation with three-phonon, four-phonon and isotope scattering but none by spins, and wave-like tunnelling between branches, on forces from r²SCAN", "program": "The DFT code, phono3py 4.13 and FourPhonon 1.3, with our own scripts for the force constants", "known_error": "In our test of r²SCAN near 300 K on 44 crystals that are bonded in three dimensions, it lay typically 13% above single crystals' measured values and 50% above polycrystals', and one in ten was off by a factor of 2. None of those was a metal or a magnet, or held hydrogen."}, "notes": ["The conductivity is a mean over directions, for the perfect lattice as it is at 0 K, whether or not that survives to this temperature.", "The force constants were fitted to the forces in 44 randomly displaced supercells, with Born charges found by perturbation theory with PBEsol+U, on the crystal as relaxed in that, with a U of 7 eV on Cu and 6.2 eV on W.", "The strongest bonds set the cubic forces' share, which says little of a loosely held atom.", "The carriers' medians are weighted by the heat that each mode carries, and that of the free path needn't be the product of the other two. These medians follow whichever modes still carry the heat, so more scattering can raise them.", "Branches are counted from the lowest at each wavevector.", "The phonons' mesh has 810 wavevectors, and a listed mode's share of the heat is that of all its equivalent wavevectors together. The modes nearest Γ also stand for the longer waves that the mesh misses, so their shares, and those of the lowest frequencies, depend on the mesh.", "Tunnelling between branches is in the conductivity, and is left out of the shares of the heat and of the medians.", "The grains' walls are taken to scatter every phonon. The values by axis within one grain have the bulk crystal's tunnelling.", "An element's sites are numbered in the order in which the structure lists them.", "The heat capacity and the diffusivity too are the vibrations' alone.", "Wavevectors q are in the reciprocal axes of the conventional cell.", "The values leave out spin–orbit coupling.", "The remaining notes are on the crystal's structure and ground state.", "A measured crystal that otherwise matches it is reported with a distortion to a lower symmetry, which the calculated one lacks.", "r²SCAN can choose the wrong magnetic order, or give one to a crystal that really has none."], "caution": "The crystal's structure or ground state is in some doubt; see the notes after the results.", "values": {"conductivity_W_per_m_K": 5.1, "conductivity_by_axis_W_per_m_K": {"a": 6.0, "b": 6.0, "c": 3.3}, "isotopically_pure_conductivity_W_per_m_K": 5.1, "conductivity_in_100_nm_grains_W_per_m_K": 3.9, "conductivity_by_axis_within_one_100_nm_grain_W_per_m_K": {"a": 4.6, "b": 4.6, "c": 2.6}, "frequency_below_which_heat_is_carried_in_100_nm_grains_cm-1": {"50%": 96, "90%": 340}, "percent_of_heat_by_the_lowest_three_branches_in_100_nm_grains": 48, "lattice_thermal_diffusivity_mm2_per_s": 2.0, "isochoric_heat_capacity_MJ_per_m3_K": 2.51, "heat_carriers": {"median_free_path_nm": 17, "median_speed_km_per_s": 2.6, "median_lifetime_ps": 6.7, "percent_of_heat_capacity_that_carries_half_the_heat": 1.8}, "frequency_below_which_heat_is_carried_cm-1": {"50%": 71, "90%": 315}, "percent_of_heat_by_frequency_cm-1": {"0 to 50": 28, "50 to 100": 35, "100 to 150": 14, "150 to 200": 8, "200 to 250": 2, "250 to 300": 2, "300 to 350": 4, "350 to 400": 3, "over 400": 4}, "percent_of_heat_by_branch": {"1": 16, "2": 18, "3": 25, "4": 4, "5": 1, "6": 4, "7 to 30": 32}, "modes_that_carry_the_most_heat": [{"branch": 3, "at": "q = (1/9, 0, 0)", "equivalent_wavevectors": 4, "frequency_cm-1": 40, "speed_km_per_s": 5.8, "lifetime_ps": 35, "percent_of_heat": 6.4}, {"branch": 3, "at": "q = (1/9, 0, 1/5)", "equivalent_wavevectors": 8, "frequency_cm-1": 52, "speed_km_per_s": 5.2, "lifetime_ps": 18, "percent_of_heat": 4.9}, {"branch": 3, "at": "q = (1/9, 1/9, 1/5)", "equivalent_wavevectors": 8, "frequency_cm-1": 62, "speed_km_per_s": 4.9, "lifetime_ps": 11, "percent_of_heat": 2.4}, {"branch": 3, "at": "q = (1/9, 1/9, 0)", "equivalent_wavevectors": 4, "frequency_cm-1": 52, "speed_km_per_s": 5.3, "lifetime_ps": 18, "percent_of_heat": 2.4}, {"branch": 2, "at": "q = (1/9, 0, 0)", "equivalent_wavevectors": 4, "frequency_cm-1": 20, "speed_km_per_s": 3.0, "lifetime_ps": 39, "percent_of_heat": 1.9}, {"branch": 2, "at": "q = (1/9, 1/9, 0)", "equivalent_wavevectors": 4, "frequency_cm-1": 33, "speed_km_per_s": 3.2, "lifetime_ps": 37, "percent_of_heat": 1.8}, {"branch": 3, "at": "q = (0, 0, 1/5)", "equivalent_wavevectors": 2, "frequency_cm-1": 30, "speed_km_per_s": 3.9, "lifetime_ps": 33, "percent_of_heat": 1.6}, {"branch": 1, "at": "q = (1/9, 0, 0)", "equivalent_wavevectors": 4, "frequency_cm-1": 18, "speed_km_per_s": 2.7, "lifetime_ps": 40, "percent_of_heat": 1.6}], "heat_capacity_weighted_anharmonic_linewidth_percent_of_frequency": 2.1, "cubic_forces_at_classical_thermal_displacements_percent_of_harmonic": 17, "four_phonon_percent_of_heat_carrying_phonons_scattering": 9, "tunnelling_percent_of_conductivity": 6}, "structure": {"cell": {"a": 5.543, "c": 8.779}, "sites": [["Ba", "4d", 0, 0.5, 0.25], ["Cu", "2a", 0, 0, 0], ["W", "2b", 0, 0, 0.5], ["O", "4e", 0, 0, 0.2821], ["O", "8h", 0.2536, 0.2536, 0]], "relaxed_in": "r²SCAN", "starting_structure": "a calculated one from the Materials Project"}, "ground_state": {"method": "r²SCAN", "program": "dft", "energy_above_hull_meV_per_atom": 12, "magnetic_order": "antiferromagnetic"}, "notes_on_the_results": {"notes": ["The forces are those of the antiferromagnetic state that was calculated, at 0 K. Its spins then have less symmetry than the crystal, so the fit averages the force constants over their domains, and misses the harmonic forces by 1.5%. Heat that the spins carry is left out, and so is their scattering of phonons. That scattering would lower the lattice's part, above all where the spins are disordered. In our test at 300 K, MnF₂, MnO and MnTe, and NiO and Fe₂O₃ with a U, came out at 0.7 to 1.4 times their measured conductivities, but Cr₂O₃ at 3.4 times.", "The conductivity would be 11% higher without four-phonon scattering, and 1% lower in the relaxation-time approximation.", "Our own correction for the longest sound waves, which phono3py's mesh samples poorly, gives 11% of the conductivity.", "Tunnelling isn't calculated again for the mean values without four-phonon scattering, with one isotope of each element and in grains, but is held at 0.30 W/(m K).", "By the fitted force constants, the lowest optical mode at Γ is 95 cm⁻¹, moving the atoms mostly perpendicular to c, with 100% of its kinetic energy on O (100% on O2); and the lowest mode of the waves that double the cell, at q = (1/2, 1/2, 0), is 66 cm⁻¹, with 76% of its kinetic energy on Ba and 23% on W.", "A separate calculation of its harmonic spectrum, by frozen waves, found no imaginary mode at its own wavevectors.", "The remaining notes are on the crystal's structure and ground state.", "Without a U, the gap in r²SCAN of a compound with moments on an open d shell can be several times too narrow."]}, "run_times": {"this_property": ["Drawing of randomly displaced supercells: 2 s on 4 vCPUs (Intel Xeon).", "r²SCAN single point, 48 runs (spin-polarised): from 24 s (60 atoms, 2×2×2 k-mesh) to 90 s (100 atoms, 12 k-points) on 16 vCPUs (AMD EPYC), summing to 39 min.", "PBEsol+U single point, 4 runs (20 atoms, spin-polarised): from 9 s (24 k-points, light settings) to 19 s (32 k-points) on 4 vCPUs (AMD EPYC), summing to 57 s.", "PBEsol+U single point (20 atoms, 192 k-points, spin-polarised): 24 s on 16 vCPUs (AMD EPYC).", "PBEsol+U search for the lowest filling of the orbitals, 2 runs (20 atoms, 15 k-points, spin-polarised, light settings): 6 to 21 s each on 4 vCPUs (AMD EPYC).", "PBEsol+U relaxation (20 atoms, 32 k-points, spin-polarised, 6 steps): 10 s on 16 vCPUs (AMD EPYC).", "PBEsol+U single point with band energies, 2 runs (20 atoms, 192 k-points, spin-polarised): 20 s (bands at 29 k-points) and 27 s (bands at 98 k-points) on 16 vCPUs (AMD EPYC).", "PBEsol+U DFPT permittivity and Born charges with their ground state (20 atoms, 64 k-points, 400-point k-mesh for the field's response in a reduced basis, spin-polarised): 7.3 min on 32 vCPUs (AMD EPYC).", "phono3py and FourPhonon, phonon Boltzmann transport with three-phonon scattering and randomly sampled four-phonon processes, after a fit of force constants to given forces (10 atoms, 810 three-phonon q-points): 2.7 min on 16 vCPUs (Intel Xeon).", "Together these used 15 vCPU-hours."]}}